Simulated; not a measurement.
{"formula": "SrTi(BO3)2", "space_group": "R-3", "property": "electronic permittivity and Born charges", "method": {"name": "HSE06 perturbation theory, with the ions held, on the structure from r²SCAN", "program": "dft", "known_error": "In our tests of HSE06 on 19 crystals without moments, the electronic permittivity was typically 2% from the measured one, and at worst 35% too low."}, "notes": ["The indices and the reflectance, at normal incidence, hold well below the gap and above the vibrations, and the polarisability is by Clausius and Mossotti's relation. A single permittivity is a mean over directions, and the single index and the reflectance follow from the mean electronic permittivity. The principal indices are listed lowest first, and the birefringence is their spread.", "Tensors have x along a and y in the plane of a and b, and a Born tensor is that of the atom at its site's listed position, with a row for each direction of the field.", "The structure's stability wasn't tested in HSE06.", "The remaining notes are on the crystal's structure and ground state.", "In a wide-gap oxide of Ti, V, Nb, Ta, Mo or W, the gap in r²SCAN is typically 0 to 15% below the measured edge of absorption, by our tests."], "structure": {"cell": {"a": 4.916, "c": 16.144}, "sites": [["Sr", "3a", 0, 0, 0], ["Ti", "3b", 0, 0, 0.5], ["B", "6c", 0, 0, 0.2352], ["O", "18f", 0.026, 0.4291, 0.9045]], "relaxed_in": "r²SCAN", "starting_structure": "a calculated one, made by putting other elements into a structure from the Materials Project or the Crystallography Open Database and relaxing it with the learned potential PET-OMat"}, "values": {"electronic_permittivity": 3.47, "refractive_index": 1.86, "principal_refractive_indices": [1.73, 1.927, 1.927], "birefringence": 0.196, "reflectance_below_the_gap": 0.091, "electronic_polarisability_Å3_per_formula_unit": 12.1, "electronic_permittivity_tensor": [[3.71, 0, 0], [0, 3.71, 0], [0, 0, 2.99]], "born_charges_e": [{"site": "Sr", "mean": 2.66, "tensor": [[2.47, -0.07, 0], [0.07, 2.47, 0], [0, 0, 3.04]]}, {"site": "Ti", "mean": 5.37, "tensor": [[5.88, -0.56, 0], [0.56, 5.88, 0], [0, 0, 4.35]]}, {"site": "B", "mean": 2.57, "tensor": [[3.5, 0.47, 0], [-0.47, 3.5, 0], [0, 0, 0.69]]}, {"site": "O", "mean": -2.19, "tensor": [[-3.0, -0.89, -0.86], [-0.79, -2.12, -0.12], [-0.58, 0.04, -1.46]]}]}, "ground_state": {"method": "r²SCAN", "program": "dft", "energy_above_hull_meV_per_atom": 8, "magnetic_order": "none"}, "run_times": {"this_property": ["HSE06 single point (10 atoms, 25 k-points): 6 s on 16 vCPUs (AMD EPYC).", "HSE06 DFPT permittivity and Born charges with their ground state (10 atoms, 25 k-points, further k-points of its own for the field's response): 22 s on 16 vCPUs (AMD EPYC).", "Together these used 7.5 vCPU-minutes."]}}